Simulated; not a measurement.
{"molecule": "AsOBr3", "what": "The cross section and rate for the ionisation of tribromooxoarsenic by electrons, with its polarisability, in the gas", "formula": "AsBr3O", "about": "Each species is calculated as one molecule in vacuum, in its lowest form found. Molecules are chosen to fill series, and some have never been made.", "series": ["The ions of MOBr3, in the gas", "The ions of As(O)X3, in the gas", "The ions of AsOBrₙ, in the gas"], "method": {"structure": "The lowest form found of the neutral, a singlet, from starts that the learned potential OrbMol-v2 proposed. It was relaxed in ωB97X-D3(BJ), in PySCF.", "cross_section": "The binary-encounter-Bethe (BEB) model of Kim and Rudd (Phys. Rev. A 50, 3954), a formula with no fitted constant, on the binding and kinetic energies of Hartree–Fock orbitals from PySCF 2.15.1. Those are in def2-TZVP. The level with the largest share (51%) of the orbital that ωB97X-D3(BJ)'s ion lacks is moved to ωB97M-V's vertical ionisation energy, as is any that lies above that, and the others keep Hartree–Fock's energies, which are often too deep. The rates depend strongly on those levels, so they're rougher than the peak. It's the total over all the ions that a collision gives, but leaves out excitation followed by autoionisation. Orbitals of like energies are listed together. Atoms beyond Ne have that basis uncontracted, and SBKJC core potentials, after Huo and Kim (Chem. Phys. Lett. 319, 576). Ionisation from those cores is left out.", "on_G₀W₀'s_levels": "The same sum, on ωB97X-D3(BJ)'s orbitals in that basis, with their binding energies from PySCF's G₀W₀ (density-fitted, by analytic continuation), and with no level moved. Each estimates a band of the photoelectron spectrum, without spin–orbit coupling, though beyond about 20 eV a real band often breaks up into satellites. Levels that DFT puts deeper than 40 eV only keep DFT's energies, and are marked so. A level's make-up is Löwdin's, in the free atoms' orbitals.", "dipole_and_polarisability": "ωB97M-V without its VV10 term, in PySCF, with all electrons in x2c-TZVPPall and diffuse functions. The polarisability is the electronic part alone, from the dipole in small static fields."}, "checks_against_measurements": ["On 13 measured peak cross sections of main-group molecules (etchants, CO2 and halides of Si, Ga, Ge and Sn), BEB on Hartree–Fock's levels is off by a mean of 1.54 Å² (20.6%), and it misses the limits that were set beforehand (20% in values, 50% in their differences, and 85% of those with the right sign). Its mean signed error is -9.8%, and its largest is 3.71 Å². Its differences between related molecules are 38% off, and 10 of the 11 that are clearly not zero have the right sign. On those 13, BEB on G₀W₀'s levels is off by 22.7%, and misses the limits too. On 7 more (alcohols, oxides of nitrogen and C2H2), which are too few to judge, the two are off by 12.5% and 20.6%, or 16.1% and 19.5% with a rough value for SiMe4.", "The rates, and the cross sections away from the peak, aren't checked.", "On 240 measured photoelectron bands up to 20 eV, of 50 small closed-shell molecules with no metal (matched in order), G₀W₀ is off by a mean of 0.24 eV (1.6%) and at most 1.0 eV, which passes the limit of 3% that was set beforehand. On 58 measured first bands of closed shells, many with heavy atoms, G₀W₀ is off by a mean of 0.15 eV (1.3%) and at most 0.5 eV, which passes the limit of 3% that was set beforehand. Radicals' aren't checked.", "On 16 measured polarisabilities (of hydrides, halides, three metallocenes and OsO4), ωB97M-V is off by a mean of 0.31 Å³ (3.6%), which passes the limit of 6% that was set beforehand, as do its trends. It had no case like this one, so this counts as unchecked."], "vertical_ionisation_energy_eV": {"ωB97M-V": 10.78, "PBE0-D3(BJ)": 10.62, "r²SCAN-D4": 10.45, "B2GP-PLYP-D3(BJ)": 10.94, "CCSD(T)": 10.93}, "Hartree–Fock_orbitals_[binding_eV,kinetic_eV,electrons]": [[12.1, 19.6, 2], [12.2, 24.7, 4], [12.5, 35.1, 4, "moved to the ionisation energy"], [12.9, 24.3, 2], [13.3, 25.8, 4], [15.5, 39.3, 2], [16.1, 24.0, 4], [21.5, 24.1, 2], [29.2, 13.5, 4], [30.5, 15.9, 2], [35.5, 64.3, 2], [559.3, 794.7, 2]], "BEB_cross_section_Å²": {"12 eV": 0.256, "15 eV": 2.16, "20 eV": 5.87, "30 eV": 10.7, "50 eV": 14.5, "70 eV": 15.2, "100 eV": 14.6, "200 eV": 11.3, "500 eV": 6.48, "1000 eV": 3.89}, "its_peak": {"eV": 70, "Å²": 15.2}, "BEB_rate_coefficient_for_Maxwellian_electrons_m³_per_s": {"kT = 2 eV": {"value": 2.9e-16, "with_the_methods'_highest_and_lowest_ionisation_energies": [2.8e-16, 3.2e-16]}, "kT = 3 eV": {"value": 2.8e-15, "with_the_methods'_highest_and_lowest_ionisation_energies": [2.7e-15, 3e-15]}, "kT = 5 eV": {"value": 2e-14, "with_the_methods'_highest_and_lowest_ionisation_energies": [2e-14, 2.1e-14]}, "kT = 10 eV": {"value": 1.1e-13, "with_the_methods'_highest_and_lowest_ionisation_energies": [1.1e-13, 1.1e-13]}}, "on_G₀W₀'s_levels": {"G₀W₀_levels_[binding_eV,kinetic_eV,electrons,make-up]": [[11.1, 43.8, 4, "55% O 2p, 44% Br 4p"], [11.3, 19.9, 2, "100% Br 4p"], [11.6, 25.4, 4, "84% Br 4p"], [12.1, 26.5, 2, "81% Br 4p"], [12.3, 20.2, 4, "91% Br 4p"], [14.2, 41.1, 2, "44% O 2p, 29% Br 4p"], [14.9, 20.8, 4, "51% Br 4p, 30% As 4p"], [19.4, 24.9, 2, "30% As 4s, 26% Br 4p"], [25.1, 13.7, 4, "89% Br 4s"], [26.1, 20.9, 2, "66% Br 4s"], [29.9, 58.4, 2, "61% O 2s, 21% As 4s"], [523.0, 793.9, 2, "100% O 1s", "DFT's"]], "BEB_cross_section_Å²": {"12 eV": 0.318, "15 eV": 2.72, "20 eV": 6.9, "30 eV": 12.2, "50 eV": 16.2, "70 eV": 16.8, "100 eV": 16.0, "200 eV": 12.3, "500 eV": 7.0, "1000 eV": 4.19}, "its_peak": {"eV": 68, "Å²": 16.8}, "BEB_rate_coefficient_for_Maxwellian_electrons_m³_per_s": {"kT = 2 eV": 3.6e-16, "kT = 3 eV": 3.4e-15, "kT = 5 eV": 2.4e-14, "kT = 10 eV": 1.2e-13}, "agreement": "Its first level, at 11.07 eV, is 2% above ωB97M-V's vertical ionisation energy without its spin–orbit shift. Its peak is 11% above that on Hartree–Fock's levels, and its rate at kT = 3 eV is 22% above theirs."}, "in_ωB97M-V": {"dipole_moment_D": 2.9, "mean_polarisability_Å³": 15.0}, "atoms_in_ωB97X-D3(BJ)_Å": "As 0.000 0.000 0.000; O -1.130 -0.649 -0.929; Br 2.080 0.059 -0.916; Br -0.376 2.160 0.603; Br 0.332 -1.051 1.989", "run_times": ["ωB97X-D3(BJ) relaxations of a neutral species, with its vibrations, and its single points in four functionals and with spin–orbit coupling, and its ions at that structure, its Hartree–Fock orbitals and its dipole in small fields, in PySCF (5 atoms): 556 s on 8 vCPUs (AMD EPYC).", "ωB97X-D3(BJ) single points of a neutral and its cation, with the neutral's Hartree–Fock orbitals and G0W0 levels, in PySCF (5 atoms): 159 s on 4 vCPUs (AMD EPYC)."]}